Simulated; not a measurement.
{"title": "H₂O replacing Cl on (*Ge)₂(*GeCl)GeCl, with a second H₂O as the proton's relay, on Ge(100)-(2×1), with one Cl on each dimer atom", "sort": "exchange of an end group", "process": "chemical etching, by neutral molecules or atoms in a vacuum, with no ions, light or solvent", "equation": "(*Ge)₂(*GeCl)GeCl + H₂O(g) + H₂O(g) → (*Ge)₂(*GeCl)Ge(OH) + HCl(g) + H₂O(g)", "notation": "A star marks an atom that is bound to the rest of the solid, a dot a dangling bond, and (g) one molecule or atom in the gas.", "surface": "Ge(100)-(2×1), with one Cl on each dimer atom.", "molecules": ["H₂O, water"], "series": [{"series": "A molecule breaks one of a surface atom's bonds (the etchant: H₂O; the surface: Ge(100)-(2×1), with one Cl on each dimer atom; the site: 1; the bond: to Cl; the atom's end groups: Cl; the atom's bonds to the solid: 3)", "what_changes": "the proton's relay", "here": "H₂O"}, {"series": "A molecule breaks one of a surface atom's bonds (the etchant: H₂O; the proton's relay: H₂O; the atom's end groups: Cl; the atom's bonds to the solid: 3; the kind of bond: an end group's)", "what_changes": "the surface and its site", "here": "Ge(100)-(2×1), with one Cl on each dimer atom; site 1; (*Ge)₂(*GeCl)GeCl; bond to Cl"}, {"series": "A molecule breaks one of a surface atom's bonds (the etchant: H₂O; the proton's relay: H₂O; the surface: Ge(100)-(2×1), with one X on each dimer atom; the site: 1; the bond: to X; the atom's end groups: X; the atom's bonds to the solid: 3)", "what_changes": "the halogen X", "here": "Cl"}], "method": {"slab": "The slab was cut from the bulk crystal, with 7 atomic layers and an H-capped back. The lowest 2 layers and their H are held. For this record DFT relaxed all but the 32 held atoms of the slab's 80 (Ge₅₆H₁₆Cl₈), in a periodic cell of 11.31 by 11.31 Å at 90° (1.28 nm²) that is 27.5 Å high. The cell's sides and the held atoms' places were set beforehand, with our DFT code, another plane-wave PAW code.", "dft": "Plane-wave PAW DFT in VASP 6.6.1, with a cutoff of 500 eV, a 2×2 mesh of k-points shifted from Γ by 0.5 and 0.5 of a step, Gaussian smearing of 0.01 eV and a dipole correction. Each gas is one molecule in a box, at the same cutoff. The PAW datasets are VASP's Cl_h, Ge_GW, Ge_d, H_GW and O_GW_new, whose projectors are applied in real space on slabs. Of an element's two, the one with the d shell as valence is for its atoms in the bonds that the search named, those that leave, those bound to N, O or F before the step, and a gas's. Structures were converged on r²SCAN+rVV10's own forces, to 0.045 eV/Å unless a doubt says otherwise, by our optimiser, in which a learned potential only chooses the next point. Each energy is then a single point from a fresh start, with its total moment held at a whole number. Where a closed shell on a slab had orbitals that polarise easily, or a narrow gap, a start with opposed moments was tried too, and a triplet if that won, if the gap was narrow or, in r²SCAN+rVV10, if one atom had filled and empty levels close together. A molecule with a small gap was tried at other total moments. Other methods began from r²SCAN+rVV10's moments, and on a slab kept an open shell's total. The lowest state is given, and that search can miss a lower one. The values in HSE06-D3(BJ), rev-vdW-DF2 and RPBE are such single points on r²SCAN+rVV10's structures, and not those methods' own minima or saddles. RPBE has no dispersion term, so can put a state that dispersion binds, as it does a large adsorbed molecule, far too high. Short launches in RPBE start each run, seed its spins, and print the charges of r²SCAN+rVV10's orbitals, which they then hold still. Their energies and forces, of which VASP can warn, aren't used. HSE06's exact exchange is on VASP's coarser grid (PRECFOCK = Fast), which by an estimate puts about 1% of such cases off by 0.02 to 0.05 eV, or over 10% of a small value.", "search": "Paths were searched with the potential PET-MAD (PET-MAD-S 1.6, learned from r²SCAN without spin), with D3(BJ) added. From 1 choice of reacting atoms it relaxed 179 poses with the bonds half made, tried to climb from 27 of them to saddles, and drove the bonds from 16 other starts, and found 16 paths, repeats included. 4 of the lowest paths were then tried in DFT. The record gives one that runs downhill from the gas if there is one, and otherwise the lowest, preferring those without side reactions. Each saddle has a negative curvature in DFT, and was followed down on both sides. A lower path, or another reaction altogether, may exist. Any barrier between the gas and the path's start wasn't searched for in DFT. Beside those counts, a second search from 40 new starts, with another learned potential, offered DFT two further paths. The lowest product was also sought by a second search, from new starts.", "clusters": "A value “on a cluster” is the slab's in HSE06-D3(BJ), plus the named method's less HSE06-D3(BJ)'s on H13ClGe4O2, which is cut from each structure around the reacting atoms, with H on its 9 cut bonds. A gas is its own cluster. Those runs are PySCF's, all-electron and scalar-relativistic (X2C), with density fitting and no counterpoise correction. The functionals are in x2c-TZVPPall with added diffuse functions, and the VV10 and rVV10 terms are evaluated on densities that were converged without them. CCSD(T) is on restricted Hartree–Fock orbitals in x2c-TZVPPall, with a frozen core, and without the empty natural orbitals that MP2 and HSE06 hardly fill. MP2 adds those orbitals and the step to x2c-QZVPPall with diffuse functions, without extrapolating. Whatever the cluster leaves out, such as most of a molecule's binding by dispersion, stays the hybrid's. As a test of the cut, the change from r²SCAN+rVV10 to HSE06-D3(BJ) in the barrier differs by 0.04 eV between cluster and slab, or 4% of that value. In six steps of deposition, ωB97M-V's values on a cluster lay a mean 0.07 eV (6%) from its values on the whole slab in our DFT code, mostly binding more, and 0.19 eV (25%) for one adsorption.", "zero_point_terms": "They are harmonic, from the vibrations of 11 atoms at and around the reacting bonds, with all the others held. DFT's are from central differences of 0.03 Å, which soften the turning of an X–H, so that a free H₂'s or HF's reads up to about 200i cm⁻¹. "}, "known_errors": ["Where 17 saddles from the same search were set against experiments, mostly for small molecules on silicon and metals, r²SCAN+rVV10's energy from the gas was off by 0.38 eV on average (70% of their mean size), and too low in 16. Against seven measured activation energies of eliminations from silanes, halodisilanes and germanes in the gas, r²SCAN+rVV10 with zero-point terms was off by 0.18 eV on average (8%), and missed our mark on the changes between like reactions (0.28 eV off, or about 100% of their mean size). On those molecules ωB97M-V (7%) and CCSD(T) (5%) met our marks. The highest step of one atom's removal didn't predict the measured activation energies of eight whole etches of Si and SiO₂, and missed our mark. Three of those, all by halogens or their atoms, had a stage for which no path to a stable product was found, and the other five were off by 0.8 eV on average (about 80%). These checks, and any counts of repeated searches, are from calculations in our DFT code, another code. The quickest 26 of 28 steps that were searched afresh in both codes had the same sort of outcome, though in one a search found only a part of the path. Their r²SCAN+rVV10 barriers and other energies differed by a mean 0.018 eV (under 2%), and by at most 0.05 eV but for two reaction energies (0.13 and 0.28 eV), whose searches probably found different products. The other 2 weren't compared.", "In a random 44 steps with a whole barrier, a harder search from another seed moved that by a mean 0.04 eV (3%), and lowered no highest saddle by over 0.05 eV, but in two it found only a barrier 0.3 or 0.5 eV (5 or 48%) higher. Of eight with a partial or stray path, it lowered one by 1.05 eV (75% of those barriers' mean). Of 11 with no barrier, it gave a saddle in one. ", "Energies are electronic ones, extrapolated to no smearing, with no zero-point, thermal or entropy terms and no spin–orbit coupling. They hold for this slab and coverage, and the slab's size wasn't varied for this case."], "doubts": ["Some of these results are doubtful; see the notes after them."], "reacting_bonds": {"mechanism_searched": "The reacting Ge atom gains OH, and the Cl atom from which it parts gains H. The proton goes by way of a second H₂O, which takes it and gives up one of its own.", "site_and_mechanism": "by a relay", "bonds_to_form": ["Ge49–O81", "O84–H82", "Cl73–H85"], "bonds_to_break": ["O81–H82", "O84–H85", "Ge49–Cl73"]}, "outcome": "Two saddles were found on the path. The step's largest rise is from the adsorbed complex to the products apart.", "values": [{"quantity": "barrier", "definition": "The energy of saddle 2 less that of the adsorbed complex. It's the path's largest rise from a minimum to a later saddle. The path itself starts 0.56 eV above the latter, and no barrier between those two was calculated.", "eV": {"r²SCAN+rVV10": 0.93, "CCSD(T) on a cluster": 1.02, "HSE06-D3(BJ)": 0.95, "rev-vdW-DF2": 0.91, "RPBE": 0.59, "ωB97M-V on a cluster": 1.06}, "agreement": "The slab's 3 methods with dispersion span 0.04 eV, or 4% of r²SCAN+rVV10's value.", "zero_point_term_to_add_eV": {"r²SCAN+rVV10": -0.06}}, {"quantity": "saddle's energy from the gas", "definition": "The energy of saddle 2 less that of the reactants apart. It's negative where the saddle lies below the gas's level.", "eV": {"r²SCAN+rVV10": -0.19, "CCSD(T) on a cluster": 0.12, "HSE06-D3(BJ)": 0.03, "rev-vdW-DF2": -0.08, "RPBE": 0.79, "ωB97M-V on a cluster": 0.08}, "agreement": "The slab's 3 methods with dispersion lie on both sides of zero, and span 0.22 eV, or 116% of r²SCAN+rVV10's value. RPBE, without dispersion, has the opposite sign to r²SCAN+rVV10. CCSD(T) on a cluster has the opposite sign to r²SCAN+rVV10. ωB97M-V on a cluster has the opposite sign to r²SCAN+rVV10.", "zero_point_term_to_add_eV": {"r²SCAN+rVV10": 0.09}}, {"quantity": "reverse barrier", "definition": "The energy of saddle 1 less that of intermediate 1. It's the largest such rise on the way back from the path's end. Each method takes its own largest such value, among the sound states that it calculated, so in CCSD(T) on a cluster, rev-vdW-DF2, RPBE and ωB97M-V on a cluster it's from the path's end to saddle 2.", "eV": {"r²SCAN+rVV10": 0.18, "CCSD(T) on a cluster": 0.19, "HSE06-D3(BJ)": 0.18, "rev-vdW-DF2": 0.15, "RPBE": 0.52, "ωB97M-V on a cluster": 0.18}, "agreement": "The slab's 3 methods with dispersion span 0.03 eV, or 17% of r²SCAN+rVV10's value.", "zero_point_term_to_add_eV": {"r²SCAN+rVV10": 0.0}}, {"quantity": "largest rise", "definition": "Each method's own largest rise from one state to a later one, between the reactants and the products, among the states that it calculated. In r²SCAN+rVV10 it's from the adsorbed complex to the products apart.", "eV": {"r²SCAN+rVV10": 1.65, "CCSD(T) on a cluster": 1.45, "HSE06-D3(BJ)": 1.56, "rev-vdW-DF2": 1.52, "RPBE": 0.79, "ωB97M-V on a cluster": 1.55}, "agreement": "The slab's 3 methods with dispersion span 0.13 eV, or 8% of r²SCAN+rVV10's value.", "zero_point_term_to_add_eV": {"r²SCAN+rVV10": -0.22}}, {"quantity": "adsorption energy", "definition": "The energy of the adsorbed complex less that of the reactants apart. It's negative where the gas binds, before it reacts. Only places near the reacting sites were searched.", "eV": {"r²SCAN+rVV10": -1.12, "CCSD(T) on a cluster": -0.9, "HSE06-D3(BJ)": -0.92, "rev-vdW-DF2": -0.99, "RPBE": 0.2, "ωB97M-V on a cluster": -0.98}, "agreement": "The slab's 3 methods with dispersion agree on the sign, and span 0.20 eV, or 18% of r²SCAN+rVV10's value. RPBE, without dispersion, has the opposite sign to r²SCAN+rVV10.", "zero_point_term_to_add_eV": {"r²SCAN+rVV10": 0.15}}, {"quantity": "reaction energy", "definition": "The energy of the products apart less that of the reactants apart. It's negative where the step releases energy. The surface after was relaxed from this path's end, and may not be in its lowest form.", "eV": {"r²SCAN+rVV10": 0.54, "CCSD(T) on a cluster": 0.55, "HSE06-D3(BJ)": 0.63, "rev-vdW-DF2": 0.53, "RPBE": 0.44, "ωB97M-V on a cluster": 0.57}, "agreement": "The slab's 3 methods with dispersion agree on the sign, and span 0.10 eV, or 19% of r²SCAN+rVV10's value. RPBE, without dispersion, has the same sign as r²SCAN+rVV10.", "zero_point_term_to_add_eV": {"r²SCAN+rVV10": -0.06}}, {"quantity": "reaction energy before anything leaves", "definition": "The energy of the path's end less that of the reactants apart.", "eV": {"r²SCAN+rVV10": -0.32, "CCSD(T) on a cluster": -0.07, "HSE06-D3(BJ)": -0.13, "rev-vdW-DF2": -0.23, "RPBE": 0.27, "ωB97M-V on a cluster": -0.1}, "agreement": "The slab's 3 methods with dispersion agree on the sign, and span 0.19 eV, or 59% of r²SCAN+rVV10's value. RPBE, without dispersion, has the opposite sign to r²SCAN+rVV10.", "zero_point_term_to_add_eV": {"r²SCAN+rVV10": 0.08}}, {"quantity": "desorption energy of what leaves", "definition": "The energy of the products apart less that of the path's end. It includes the surface's relaxation afterwards, and no barrier to it was searched for.", "eV": {"r²SCAN+rVV10": 0.86, "CCSD(T) on a cluster": 0.62, "HSE06-D3(BJ)": 0.77, "rev-vdW-DF2": 0.77, "RPBE": 0.17, "ωB97M-V on a cluster": 0.67}, "agreement": "The slab's 3 methods with dispersion agree on the sign, and span 0.09 eV, or 10% of r²SCAN+rVV10's value. RPBE, without dispersion, has the same sign as r²SCAN+rVV10.", "zero_point_term_to_add_eV": {"r²SCAN+rVV10": -0.14}}], "rate_constants": {"about": "log₁₀ of rates in s⁻¹ over one saddle at one site, by harmonic transition-state theory. Each takes its method's energies, and r²SCAN+rVV10's quantum vibrations of the atoms that the zero-point terms cover, with those under 50 cm⁻¹ raised to that. The spread is that of the methods with dispersion. It isn't the whole error, since tunnelling, other paths, anharmonic motion and the other atoms' entropy are left out. None is given where a barrier is too low for the theory, or from a molecule that the method binds by under 3kT. They haven't been checked against measurements, and aren't rates of growth or etching.", "tables": [{"of": "From the adsorbed complex over saddle 2. The molecule can desorb instead, so this doesn't rank gases by how readily they react. The products lie above this saddle, so the whole step can be far slower.", "rates": [{"celsius": 25, "log10_per_second": {"r²SCAN+rVV10": -2.9, "CCSD(T) on a cluster": -4.4, "HSE06-D3(BJ)": -3.3, "rev-vdW-DF2": -2.6, "RPBE": null, "ωB97M-V on a cluster": -5.1}, "spread_in_decades": 2.5}, {"celsius": 250, "log10_per_second": {"r²SCAN+rVV10": 3.1, "CCSD(T) on a cluster": 2.3, "HSE06-D3(BJ)": 2.9, "rev-vdW-DF2": 3.3, "RPBE": null, "ωB97M-V on a cluster": 1.9}, "spread_in_decades": 1.4}, {"celsius": 600, "log10_per_second": {"r²SCAN+rVV10": 6.2, "CCSD(T) on a cluster": 5.7, "HSE06-D3(BJ)": 6.1, "rev-vdW-DF2": 6.4, "RPBE": null, "ωB97M-V on a cluster": 5.5}, "spread_in_decades": 0.9}]}, {"of": "Backwards from intermediate 1 over saddle 1. The molecule can desorb instead, so this doesn't rank gases by how readily they react. In ωB97M-V on a cluster another of the path's rises is larger, so there the step can be slower than this.", "rates": [{"celsius": 25, "log10_per_second": {"r²SCAN+rVV10": 9.6, "CCSD(T) on a cluster": 9.7, "HSE06-D3(BJ)": 9.6, "rev-vdW-DF2": 10.2, "RPBE": null, "ωB97M-V on a cluster": 10.7}, "spread_in_decades": 1.1}, {"celsius": 250, "log10_per_second": {"r²SCAN+rVV10": 11.0, "CCSD(T) on a cluster": 11.1, "HSE06-D3(BJ)": 11.0, "rev-vdW-DF2": 11.3, "RPBE": null, "ωB97M-V on a cluster": 11.6}, "spread_in_decades": 0.6}, {"celsius": 600, "log10_per_second": {"r²SCAN+rVV10": 11.8, "CCSD(T) on a cluster": 11.8, "HSE06-D3(BJ)": 11.8, "rev-vdW-DF2": 12.0, "RPBE": null, "ωB97M-V on a cluster": 12.2}, "spread_in_decades": 0.4}]}]}, "notes": ["Where two minima follow each other on the path, the saddle between them wasn't located. They can differ in conformation or in bonding.", "A separate search over sites and conformers found no product of this equation alone that lies more than 0.05 eV below this path's."], "states": {"about": "All of these are r²SCAN+rVV10's, unless a key names another method. An atom's number is its place in the cell, and a bonded neighbour is any atom within about 1.3 times the sum of the covalent radii, which at a saddle can be a mere contact. Energies count from the surface before the step, with any arriving gas far away. An imaginary wavenumber is from DFT's curvature along a direction that the optimiser's model gave, so its size is roughly a lower limit. Stiff vibrations are the harmonic ones above 1300 cm⁻¹, of the atoms around the reacting bonds alone. A slab's gap and edges are those of the whole thin slab at its k-points, surface states and underside included, so they aren't the material's own. Those points omit Γ, so they can overstate even the slab's gap, and serve only to compare states. Where a molecule has no bound empty level, its LUMO is a state of its box. The dipole is the whole cell's, and is positive where its positive end is on top. Bader's charges are left out where their basins were doubtful, and on a slab with covalent bonds between like atoms, where their signs can mislead. Hirshfeld's are on another scale, and are usually several times smaller. ", "in_order": [{"state": "the surface before the step", "is": "a minimum", "lengths_Å": {"Ge49–Cl73": 2.15}, "bonded_neighbours_Å": {"Ge49": "Cl73 2.15, Ge41 2.45, Ge42 2.45, Ge52 2.52", "Cl73": "Ge49 2.15"}, "hirshfeld_charges_e": {"Ge49": 0.12, "Cl73": -0.11}, "gap_eV": {"r²SCAN+rVV10": 1.32, "HSE06-D3(BJ)": 1.69}, "band_edges_from_the_vacuum_eV": {"r²SCAN+rVV10": {"highest_filled": -6.41, "lowest_empty": -5.1}, "HSE06-D3(BJ)": {"highest_filled": -6.68, "lowest_empty": -5.0}}, "dipole_e_Å": -1.15}, {"state": "the first arriving gas", "is": "a molecule of H₂O", "lengths_Å": {"O81–H82": 0.96}, "stiff_vibrations_per_cm": [1629, 3778, 3882], "bonded_neighbours_Å": {"O81": "H82 0.96, H83 0.96", "H82": "O81 0.96"}, "hirshfeld_charges_e": {"O81": -0.31, "H82": 0.15}, "homo_lumo_gap_eV": {"r²SCAN+rVV10": 7.19, "HSE06-D3(BJ)": 7.95}}, {"state": "the second arriving gas", "is": "a molecule of H₂O", "lengths_Å": {"O84–H85": 0.96}, "stiff_vibrations_per_cm": [1629, 3778, 3882], "bonded_neighbours_Å": {"O84": "H85 0.96, H86 0.96", "H85": "O84 0.96"}, "hirshfeld_charges_e": {"O84": -0.31, "H85": 0.15}, "homo_lumo_gap_eV": {"r²SCAN+rVV10": 7.19, "HSE06-D3(BJ)": 7.95}}, {"state": "the adsorbed complex", "is": "a minimum off the path, the lowest that was found with the gas whole, which may lie at another site", "energy_eV": -1.12, "lengths_Å": {"O84–H82": 2.04, "O81–H82": 0.98, "O84–H85": 0.97, "O81–Ge43": 2.92, "O81–Ge42": 2.92}, "stiff_vibrations_per_cm": [1615, 1645, 3547, 3641, 3708, 3750], "bonded_neighbours_Å": {"Ge42": "Ge50 2.44, Ge49 2.45, Ge34 2.47, Ge37 2.48", "Ge43": "Ge51 2.44, Ge54 2.45, Ge34 2.47, Ge35 2.48", "O81": "H83 0.97, H82 0.98", "H82": "O81 0.98", "O84": "H85 0.97, H86 0.97", "H85": "O84 0.97"}, "hirshfeld_charges_e": {"Ge42": 0.02, "Ge43": 0.02, "O81": -0.26, "H82": 0.1, "O84": -0.26, "H85": 0.11}, "gap_eV": {"r²SCAN+rVV10": 1.34, "HSE06-D3(BJ)": 1.71}, "dipole_e_Å": -0.92}, {"state": "the path's start", "is": "a minimum", "energy_eV": -0.56, "lengths_Å": {"Ge49–O81": 1.96, "O84–H82": 1.42, "Cl73–H85": 2.46, "O81–H82": 1.07, "O84–H85": 0.97, "Ge49–Cl73": 2.62}}, {"state": "saddle 1", "is": "a saddle", "energy_eV": -0.49, "lengths_Å": {"Ge49–O81": 1.94, "O84–H82": 1.37, "Cl73–H85": 2.53, "O81–H82": 1.09, "O84–H85": 0.97, "Ge49–Cl73": 2.96}, "angles_deg": {"H82–O81–Ge49": 114, "Cl73–Ge49–O81": 70, "O81–H82–O84": 176, "H85–O84–H82": 109, "O84–H85–Cl73": 117, "Ge49–Cl73–H85": 91}, "stiff_vibrations_per_cm": [1562, 1697, 1758, 3577, 3602, 3646], "bonded_neighbours_Å": {"Ge49": "O81 1.94, Ge42 2.43, Ge41 2.45, Ge52 2.51", "Cl73": "none", "O81": "H83 0.98, H82 1.09, Ge49 1.94", "H82": "O81 1.09", "O84": "H86 0.97, H85 0.97", "H85": "O84 0.97"}, "hirshfeld_charges_e": {"Ge49": 0.17, "Cl73": -0.26, "O81": -0.18, "H82": 0.11, "O84": -0.19, "H85": 0.13}, "gap_eV": {"r²SCAN+rVV10": 1.32, "HSE06-D3(BJ)": 1.68}, "dipole_e_Å": -0.88}, {"state": "intermediate 1", "is": "a minimum", "energy_eV": -0.67, "lengths_Å": {"Ge49–O81": 1.9, "O84–H82": 1.43, "Cl73–H85": 3.54, "O81–H82": 1.06, "O84–H85": 0.97, "Ge49–Cl73": 3.52}, "stiff_vibrations_per_cm": [1553, 1668, 2196, 2701, 3563, 3657], "bonded_neighbours_Å": {"Ge49": "O81 1.90, Ge42 2.44, Ge41 2.45, Ge52 2.51", "Cl73": "none", "O81": "H83 1.02, H82 1.06, Ge49 1.90", "H82": "O81 1.06", "O84": "H86 0.97, H85 0.97", "H85": "O84 0.97"}, "hirshfeld_charges_e": {"Ge49": 0.17, "Cl73": -0.23, "O81": -0.18, "H82": 0.12, "O84": -0.21, "H85": 0.12}, "gap_eV": {"r²SCAN+rVV10": 1.36, "HSE06-D3(BJ)": 1.72}, "dipole_e_Å": -0.98}, {"state": "intermediate 2", "is": "a minimum", "energy_eV": -0.58, "lengths_Å": {"Ge49–O81": 1.91, "O84–H82": 1.33, "Cl73–H85": 2.84, "O81–H82": 1.1, "O84–H85": 0.98, "Ge49–Cl73": 3.32}, "other_bonds_since_the_reactants": "Ge42–Cl73 formed"}, {"state": "saddle 2", "is": "a saddle", "energy_eV": -0.19, "lengths_Å": {"Ge49–O81": 1.78, "O84–H82": 0.97, "Cl73–H85": 1.39, "O81–H82": 2.05, "O84–H85": 1.48, "Ge49–Cl73": 3.96}, "angles_deg": {"H82–O81–Ge49": 132, "Cl73–Ge49–O81": 46, "O81–H82–O84": 132, "H85–O84–H82": 102, "O84–H85–Cl73": 168, "Ge49–Cl73–H85": 79}, "stiff_vibrations_per_cm": [1553, 1650, 3437, 3604, 3738], "bonded_neighbours_Å": {"Ge49": "O81 1.78, Ge41 2.45, Ge42 2.46, Ge52 2.50", "Cl73": "H85 1.39", "O81": "H83 0.98, Ge49 1.78", "H82": "O84 0.97", "O84": "H86 0.97, H82 0.97", "H85": "Cl73 1.39"}, "hirshfeld_charges_e": {"Ge49": 0.18, "Cl73": -0.14, "O81": -0.29, "H82": 0.13, "O84": -0.2, "H85": 0.07}, "gap_eV": {"r²SCAN+rVV10": 1.33, "HSE06-D3(BJ)": 1.7}, "dipole_e_Å": -1.19}, {"state": "the path's end", "is": "a minimum", "energy_eV": -0.32, "lengths_Å": {"Ge49–O81": 1.78, "O84–H82": 0.97, "Cl73–H85": 1.36, "O81–H82": 2.07, "O84–H85": 1.56, "Ge49–Cl73": 4.65}, "stiff_vibrations_per_cm": [1632, 1937, 3495, 3631, 3766], "bonded_neighbours_Å": {"Ge49": "O81 1.78, Ge41 2.44, Ge42 2.46, Ge52 2.54", "Cl73": "H85 1.36", "O81": "H83 0.98, Ge49 1.78", "H82": "O84 0.97", "O84": "H86 0.97, H82 0.97", "H85": "Cl73 1.36"}, "hirshfeld_charges_e": {"Ge49": 0.19, "Cl73": -0.16, "O81": -0.28, "H82": 0.12, "O84": -0.22, "H85": 0.07}, "gap_eV": {"r²SCAN+rVV10": 1.33, "HSE06-D3(BJ)": 1.7}, "dipole_e_Å": -1.36}, {"state": "the surface after the step", "is": "a minimum", "lengths_Å": {"Ge49–O81": 1.78}, "stiff_vibrations_per_cm": [3739], "bonded_neighbours_Å": {"Ge49": "O81 1.78, Ge41 2.45, Ge42 2.45, Ge52 2.53", "O81": "H83 0.97, Ge49 1.78"}, "hirshfeld_charges_e": {"Ge49": 0.18, "O81": -0.29}, "gap_eV": {"r²SCAN+rVV10": 1.33, "HSE06-D3(BJ)": 1.69}, "band_edges_from_the_vacuum_eV": {"r²SCAN+rVV10": {"highest_filled": -6.32, "lowest_empty": -4.99}, "HSE06-D3(BJ)": {"highest_filled": -6.58, "lowest_empty": -4.89}}, "dipole_e_Å": -1.07}, {"state": "the first leaving gas", "is": "a molecule of HCl", "lengths_Å": {"Cl73–H85": 1.28}, "stiff_vibrations_per_cm": [2974], "bonded_neighbours_Å": {"Cl73": "H85 1.28", "H85": "Cl73 1.28"}, "hirshfeld_charges_e": {"Cl73": -0.11, "H85": 0.11}, "homo_lumo_gap_eV": {"r²SCAN+rVV10": 7.79, "HSE06-D3(BJ)": 8.31}}, {"state": "the second leaving gas", "is": "a molecule of H₂O", "lengths_Å": {"O84–H82": 0.96}, "stiff_vibrations_per_cm": [1633, 3776, 3880], "bonded_neighbours_Å": {"H82": "O84 0.96", "O84": "H86 0.96, H82 0.96"}, "hirshfeld_charges_e": {"H82": 0.15, "O84": -0.31}, "homo_lumo_gap_eV": {"r²SCAN+rVV10": 7.19, "HSE06-D3(BJ)": 7.96}}]}, "structures": {"about": "Positions in Å of the reacting groups and the atoms that hold them, with the vacuum along +z. The minima and saddles are r²SCAN+rVV10's. The slab is periodic in its plane, so two bonded atoms may be printed a cell apart.", "the path's start": "Ge41 4.31 4.17 14.05; Ge42 7.18 7.00 13.93; Ge49 6.18 5.21 15.25; Ge52 7.95 3.37 15.28; Cl73 4.39 7.07 15.66; O81 6.31 5.43 17.19; H82 5.36 5.50 17.69; H83 6.82 6.24 17.39; O84 4.11 5.58 18.34; H85 3.64 6.29 17.87; H86 3.60 4.77 18.17", "saddle 1": "Ge41 4.30 4.19 14.09; Ge42 7.15 7.00 13.99; Ge49 6.25 5.11 15.24; Ge52 8.00 3.30 15.25; Cl73 4.86 7.64 15.88; O81 6.12 5.30 17.16; H82 5.09 5.45 17.51; H83 6.59 6.12 17.41; O84 3.84 5.66 18.03; H85 3.48 6.48 17.65; H86 3.22 4.94 17.84", "saddle 2": "Ge41 4.32 4.18 14.01; Ge42 7.12 6.99 14.14; Ge49 6.20 5.04 15.32; Ge52 8.00 3.30 15.26; Cl73 5.44 8.03 17.80; O81 5.77 5.14 17.04; H82 3.96 5.28 17.99; H83 5.99 6.03 17.39; O84 3.52 6.02 18.46; H85 4.41 7.15 18.13; H86 2.64 6.11 18.06", "the path's end": "Ge41 4.32 4.18 14.01; Ge42 7.12 7.01 14.05; Ge49 6.14 5.15 15.32; Ge52 7.94 3.37 15.31; Cl73 5.72 7.41 19.35; O81 5.46 5.47 16.93; H82 3.84 5.23 18.20; H83 5.91 6.13 17.49; O84 3.44 5.66 18.97; H85 4.59 6.66 19.29; H86 2.67 6.13 18.63"}, "notes_on_the_results": {"doubts": ["The path's start lies 0.56 eV above the adsorbed complex. No path up to it was converged, so a higher saddle may lie there.", "Another proposed path, which might be lower, came to nothing in DFT. The path has a hump, at which no saddle was found.", "At saddle 2 none of the step's own bonds is clearly forming or breaking: each is either well beyond a bond's length or little changed by the unstable mode, in which Cl73 moves most. So it's either a very loose saddle or that of another motion on the way, such as a group's turning. Values that rest on it are this path's, and a better path may lie lower."]}, "run_times": ["search for the step's paths with the learned potential PET-MAD and D3(BJ) (86 atoms): 3,564 s on 16 vCPUs (AMD EPYC).", "starts for a second search with the learned potential PET-MAD and D3(BJ) (86 atoms): 318 s on 8 vCPUs (AMD EPYC).", "searches for saddles and their ends with a learned potential, and not DFT (86 atoms): 88 s on one shared H100.", "single points on a second search's paths with the learned potential PET-MAD and D3(BJ) (86 atoms): 112 s on 4 vCPUs (AMD EPYC).", "search for the lowest product with the learned potential PET-MAD and D3(BJ), 2 runs (83 to 86 atoms): 172 to 174 s each on 16 vCPUs (AMD EPYC).", "first guesses at the step's saddles with the learned potential PET-MAD and D3(BJ) (83 atoms): 172 s on 16 vCPUs (Intel Xeon).", "relaxations with a learned potential, and not DFT (81 atoms): 19 s on one shared H100.", "checks of the proposed structures with the learned potential PET-MAD and D3(BJ) (83 atoms): 25 s on 8 vCPUs (AMD EPYC).", "single points of a molecule or a capped cluster in HSE06-D3(BJ), ωB97M-V, r²SCAN+rVV10, in a triple-zeta basis, in PySCF, 10 runs (2 to 20 atoms): 7 to 248 s each on 8 vCPUs (AMD EPYC, Intel Xeon).", "CCSD(T) of a molecule or a capped cluster in a triple-zeta basis, with MP2 in a quadruple-zeta one, in PySCF, 7 runs (14 to 20 atoms): 547 to 3,718 s each on 16 vCPUs (AMD EPYC, Intel Xeon).", "CCSD(T) of a molecule or a capped cluster in a triple-zeta basis, with MP2 in a quadruple-zeta one, in PySCF, 3 runs (2 to 3 atoms): 6 to 7 s each on 8 vCPUs (AMD EPYC, Intel Xeon)."]}